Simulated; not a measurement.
{"material": "an amorphous solid of 59.2% SiO₂, 40.8% CaO by moles", "nominal_atomic_percent": {"Ca": 15.74, "O": 61.42, "Si": 22.84}, "how_its_cells_were_made": "The learned potential PET-MAD-S 1.6 cooled 6 melts of about 101 atoms (starting temperature 3500 to 4100 K) at 78 to 89 K/ps, with its pressure corrected to DFT's, to 45% of their starting temperature, and then to 300 K in a few ps. VASP, in r²SCAN+rVV10 without spin, then relaxed each glass's atoms and volume at 0 K. Springs kept the hot anions from pairing. So fast a quench leaves more disorder than a real glass has, and the composition may really crystallise or unmix.", "cell": "Number 6 of 6. One cell's values scatter about the glass's.", "atoms_in_the_cell": {"Ca": 16, "O": 62, "Si": 23}, "structure": {"method": "A learned potential's quench, last relaxed in r²SCAN+rVV10 by our DFT code.", "cubic_cell_side_angstrom": 11.265, "positions_angstrom": {"Ca": [[11.0, 0.5, 2.17], [0.66, 5.33, 6.1], [7.74, 9.36, 4.28], [8.4, 7.52, 0.08], [5.31, 10.28, 0.71], [3.39, 5.21, 2.24], [8.46, 0.71, 6.7], [6.42, 7.39, 7.98], [3.42, 0.89, 3.09], [2.34, 2.73, 11.07], [0.52, 0.5, 9.36], [7.29, 1.77, 3.17], [10.57, 7.82, 2.81], [9.48, 9.01, 8.01], [4.7, 3.74, 6.33], [6.62, 5.53, 2.5]], "O": [[0.45, 9.73, 8.31], [1.3, 1.75, 6.53], [6.93, 9.77, 2.13], [10.04, 8.21, 10.09], [10.62, 0.68, 5.3], [1.27, 7.63, 9.67], [8.77, 0.45, 1.99], [2.31, 2.21, 8.85], [7.95, 1.8, 10.63], [5.04, 6.39, 1.15], [9.3, 9.1, 1.37], [7.36, 9.54, 7.81], [7.15, 5.87, 4.82], [4.56, 10.47, 4.71], [3.57, 2.94, 1.91], [5.42, 0.37, 6.94], [5.14, 9.18, 6.95], [8.42, 7.0, 6.97], [0.77, 9.48, 0.32], [6.48, 7.38, 10.31], [5.62, 7.99, 4.71], [0.32, 3.8, 8.0], [5.14, 10.03, 9.32], [4.69, 5.5, 9.93], [9.01, 3.7, 0.61], [1.41, 0.67, 0.58], [4.76, 5.5, 4.0], [1.16, 7.51, 6.96], [9.23, 3.66, 9.21], [3.14, 10.23, 1.69], [9.11, 3.77, 3.19], [10.59, 10.0, 3.5], [9.46, 0.17, 9.03], [11.11, 4.75, 1.74], [0.93, 7.06, 4.44], [9.05, 7.53, 4.39], [2.08, 4.97, 0.45], [9.59, 5.15, 5.45], [6.97, 4.31, 10.36], [4.93, 1.82, 4.72], [7.03, 0.17, 4.89], [4.02, 8.06, 10.62], [2.84, 10.4, 10.33], [5.4, 3.47, 8.34], [6.24, 3.46, 1.97], [1.31, 1.39, 3.75], [0.29, 7.03, 0.73], [2.99, 8.84, 8.23], [4.79, 3.01, 10.94], [11.07, 3.24, 4.96], [8.42, 2.62, 5.37], [9.41, 9.91, 5.93], [8.77, 6.04, 1.8], [5.34, 1.06, 1.57], [2.48, 4.05, 6.66], [0.1, 2.53, 10.36], [5.2, 6.07, 6.59], [0.86, 9.64, 5.5], [6.89, 0.47, 8.76], [3.11, 8.33, 5.31], [11.07, 5.15, 10.29], [7.75, 10.53, 11.03]], "Si": [[8.25, 3.35, 10.49], [8.08, 0.38, 9.84], [8.26, 10.32, 1.36], [4.55, 9.02, 5.48], [6.03, 10.47, 7.97], [5.57, 6.35, 5.09], [5.44, 4.03, 9.79], [10.69, 10.3, 5.06], [2.09, 10.47, 0.52], [1.51, 8.16, 5.44], [9.49, 4.61, 1.82], [8.56, 6.47, 5.47], [0.58, 5.44, 0.42], [3.74, 9.27, 9.57], [5.08, 6.79, 10.86], [0.21, 8.16, 10.78], [10.83, 3.74, 9.48], [1.75, 2.95, 7.58], [0.55, 1.77, 5.1], [9.47, 3.65, 4.8], [1.41, 8.47, 8.28], [5.05, 2.63, 1.28], [5.49, 0.46, 5.33]]}}, "density": {"method": "The volume that VASP's r²SCAN+rVV10 gave after the learned potential's quench.", "known_error": "It was 4% from the measured density (root mean square) in 45 oxide glasses and dense films.", "g_per_cm3": 2.65}, "thermal_conductivity": {"method": "Calculated by the harmonic theory of Allen and Feldman, in r²SCAN+rVV10 without spin, by our plane-wave PAW DFT code. That relaxed the cell's atoms again at its volume, to 0.003 eV/Å, and found its force constants by perturbation theory, at 500 eV and Γ. They were interpolated to 4×4×4 wavevectors, with the long-ranged forces of the Born charges. A mode's diffusivity sums its couplings to the others by the heat flux, and we gave that sum's delta function a Gaussian's standard deviation of 1.3 meV, which is four spacings of the lower half of the modes. The modes have Bose–Einstein statistics, and the structure is frozen at every temperature. Anharmonicity, the long free paths of sound waves, any electrons' heat and a film's interfaces are left out.", "known_error": "It usually reads low, and it failed its check on films. For about 55 bulk oxide glasses at room temperature, it gave a median 0.8 of the measured value, and 0.65 to 1.1 for eight in ten. About a quarter of those were measured as diffusivities, which we multiplied by our own heat capacities. For 19 oxide and nitride films the median was 0.8 too, but that range was 0.5 to 1.6, and it predicted the changes between one laboratory's films no better than assuming none. In–Zn and In–Ga–Zn oxides read 0.45 to 0.75, and no oxide of Hf or Zr could be checked. Other temperatures are nearly unchecked, and the cold values can be much lower still, as Si₃N₄'s was at 100 K.", "cautions": ["Some of these results are doubtful; see the notes after them."], "at_300_k_w_per_m_k": 0.797, "along_x_y_and_z_at_300_k_w_per_m_k": [0.846, 0.772, 0.773], "by_temperature_w_per_m_k": {"100 K": 0.45, "150 K": 0.594, "200 K": 0.687, "250 K": 0.75, "300 K": 0.797, "400 K": 0.859, "500 K": 0.897, "600 K": 0.922}, "notes_on_the_results": {"cautions": ["In this cell, some interpolated modes away from Γ are imaginary, and are left out."]}}, "dielectric_response": {"method": "Perturbation theory in r²SCAN+rVV10 by our DFT code, on a shifted 2×2×2 mesh, with the ions' part from the harmonic modes at Γ. One soft mode can dominate that part in a cell.", "known_error": "These weren't themselves checked against measurements. In 356 oxide cells both constants were a median 2% above those of a method in VASP, whose static constant erred by about 25% against measured oxides. That one was 1.6 to 1.8 times too high for five of nine films with much La or Zr, and only 0.4 to 0.6 of the four highest measured constants, those of Nb₂O₅, SrTa₂O₆, LaLuO₃ and a bismuth borate.", "electronic_dielectric_constant": 2.54, "static_dielectric_constant": 8.05, "mean_born_charges_e": {"Ca": 2.33, "O": -1.74, "Si": 3.06}}, "run_times": ["r²SCAN+rVV10 relaxation, perturbation theory with a field and Allen–Feldman sums in our DFT code (101 atoms): 552 s on 16 vCPUs (AMD EPYC)."]}